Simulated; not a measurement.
{"formula": "Y3HfRu4", "space_group": "P4/mmm", "property": "relaxed structure and formation energy", "method": {"name": "r²SCAN", "program": "dft", "known_error": "On alloys and other crystals with few anions or none in our tests, it missed measured formation enthalpies by 0.05 eV per atom and volumes by 1.5% on average. Its competing phases and elements may have used any of our builds. Put on one zero, their energies agreed within 0.13 meV per atom in nine of ten, but about one magnetic run in fifty ended in another state."}, "notes": ["A learned potential took the relaxation's first steps, and DFT finished it. No distortion of lower symmetry was looked for, except any that an order of spins or orbitals brings, so the crystal may be unstable against one.", "The values with spin–orbit coupling rest on a further run, with no atom moved. All the others leave it out.", "The hull is built from a list of measured and predicted phases of these elements, in the same method. Most of those were relaxed by a learned potential and then loosely by DFT, which in a few left the potential's cell as it was.", "In our tests the cohesive energies of 22 transition metals missed by 0.4 eV per atom on average, and a compound carries its elements' errors in proportion.", "The states at the Fermi level are averaged over about 0.1 eV.", "A label such as Y1 counts that element's sites, in the structure's order.", "The formation energy is relative to hcp Y (ferromagnetic in r²SCAN, unlike the real metal; the moments lower that metal by about 40 meV per Y atom), hcp Hf and hcp Ru.", "Our list of phases has no other structure of this formula, so none was compared."], "structure": {"cell": {"a": 3.332, "c": 13.523}, "sites": [["Y", "1a", 0, 0, 0], ["Y", "2g", 0, 0, 0.2534], ["Hf", "1b", 0, 0, 0.5], ["Ru", "2h", 0.5, 0.5, 0.1281], ["Ru", "2h", 0.5, 0.5, 0.3875]], "relaxed_in": "r²SCAN", "before_relaxation": {"source": "a calculated one from the Alexandria database", "space_group": "P4/mmm", "cell": {"a": 3.349, "c": 13.58}, "sites": [["Y", "1a", 0, 0, 0], ["Y", "2g", 0, 0, 0.2531], ["Hf", "1b", 0, 0, 0.5], ["Ru", "2h", 0.5, 0.5, 0.1281], ["Ru", "2h", 0.5, 0.5, 0.3878]]}}, "values": {"formation_energy_eV_per_atom": -0.436, "energy_above_hull_meV_per_atom": 29, "cohesive_energy_eV_per_atom": 5.92, "band_gap_eV": 0.0, "states_at_fermi_level_per_eV_per_atom": 0.52, "unenhanced_sommerfeld_coefficient_mJ_per_K2_per_mol_of_atoms": 1.22, "density_g_per_cm3": 9.4, "volume_Å3_per_atom": 18.77, "magnetic_order": "none", "formation_energy_with_spin_orbit_eV_per_atom": -0.436, "band_gap_with_spin_orbit_eV": 0.0, "states_at_fermi_level_with_spin_orbit_per_eV_per_atom": 0.52, "dimensions_of_bonding": 3, "is_polar": false, "nearest_neighbours_Å": {"Hf–Ru": 2.8, "Y–Ru": 2.9}, "neighbours": {"Y1": "8 Ru at 2.92 Å and 6 Y (4 at 3.33 and 2 at 3.43 Å)", "Y2": "8 Ru (4 at 2.90 and 4 at 2.97 Å), 5 Y (4 at 3.33 and 1 at 3.43 Å) and 1 Hf at 3.33 Å", "Hf": "8 Ru at 2.80 Å, 4 Hf at 3.33 Å and 2 Y at 3.33 Å", "Ru1": "8 Y (4 at 2.90 and 4 at 2.92 Å) and 4 Ru at 3.33 Å", "Ru2": "4 Hf at 2.80 Å, 4 Y at 2.97 Å and 5 Ru (1 at 3.04 and 4 at 3.33 Å)"}, "lowest_mixture_of_other_formulas": [{"formula": "Y3Ru2", "space_group": "I4/mmm", "share_of_atoms": 0.391, "formation_energy_eV_per_atom": -0.331, "structure_is_by_analogy": true}, {"formula": "YHf2Ru3", "space_group": "P4/mmm", "share_of_atoms": 0.375, "formation_energy_eV_per_atom": -0.698, "structure_is_from": "Alexandria"}, {"formula": "YRu2", "space_group": "P6_3/mmc", "share_of_atoms": 0.234, "formation_energy_eV_per_atom": -0.314, "structure_is_from": "the Materials Project"}], "energy_above_that_mixture_meV_per_atom": 29}, "notes_on_the_results": {"notes": ["No lower state came from starting with parallel spins."]}, "run_times": {"relaxation_and_ground_state": ["The learned potential PET-MAD, first guess at the structure, which DFT may not use (8 atoms): 16 s on 4 vCPUs (AMD EPYC).", "r²SCAN single point, 5 runs (8 atoms): from 10 s (64 k-points, spin-polarised) to 20 s (256 k-points, spin-polarised, light settings) on 4 vCPUs (AMD EPYC), summing to 73 s.", "r²SCAN relaxation (8 atoms, 256 k-points, 5 steps): 16 s on 4 vCPUs (AMD EPYC).", "r²SCAN relaxation (8 atoms, 576 k-points, 4 steps): 12 s on 16 vCPUs (AMD EPYC).", "r²SCAN single point with band energies (8 atoms, 288 k-points, bands at 162 k-points): 22 s on 4 vCPUs (AMD EPYC).", "r²SCAN single point with density of states (8 atoms, 144 k-points, 1,152-point k-mesh for the density of states): 20 s on 4 vCPUs (AMD EPYC).", "r²SCAN+SOC single point with density of states (8 atoms, 144 k-points, 1,152-point k-mesh for the density of states): 20 s on 16 vCPUs (AMD EPYC).", "Together these used 18 vCPU-minutes."]}}